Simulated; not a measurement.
{"formula": "LaAg2InF8", "space_group": "P2/m", "property": "elastic stiffness", "method": {"name": "r²SCAN, from the stresses under strains of about 1% with the atoms relaxed, at 0 K", "program": "dft", "known_error": "In our tests of r²SCAN on semiconductors and insulators without moments, the bulk modulus was typically 6% from the measured one (167 crystals), and the shear modulus 4%, mostly too high (57)."}, "notes": ["The constants are the independent ones, in Voigt's notation, with x along a and y in the plane of a and b.", "The first three moduli are a polycrystal's, as Hill's means of Reuss's and Voigt's bounds, and they give the sound speeds and the Debye temperature. The hydrostatic bulk modulus is a single crystal's, in the limit of zero pressure. The minimum conductivity is Cahill's estimate of what vibrations alone would carry in the same solid fully disordered, at high temperature, and isn't the crystal's.", "An elastically stable crystal can still have unstable vibrations.", "The remaining notes are on the crystal's structure and ground state.", "r²SCAN puts Cu's and Ag's filled d levels too high, so such a compound's gap is typically 1 to 2 eV too narrow, and can close."], "caution": "Some of these results are doubtful; see the notes after them.", "structure": {"cell": {"a": 3.922, "b": 7.697, "c": 5.825, "beta": 91.8}, "sites": [["Ag", "2i", 0, 0.2724, 0], ["La", "1g", 0.5, 0, 0.5], ["In", "1h", 0.5, 0.5, 0.5], ["F", "2m", 0.0046, 0, 0.7367], ["F", "2n", 0.0265, 0.5, 0.2951], ["F", "4o", 0.4772, 0.2721, 0.7172]], "relaxed_in": "r²SCAN", "starting_structure": "a calculated one from the Alexandria database"}, "values": {"bulk_modulus_GPa": 71.6, "shear_modulus_GPa": 20.1, "young_modulus_GPa": 55.0, "poisson_ratio": 0.37, "elastically_stable": true, "elastic_constants_GPa": {"C11": 90.0, "C12": 61.8, "C13": 50.9, "C22": 150, "C23": 53.3, "C33": 113, "C44": 16.5, "C55": 11.8, "C66": 33.5, "C15": 14.7, "C25": 1.7, "C35": -4.1, "C46": -0.6}, "density_g_per_cm3": 5.87, "hydrostatic_bulk_modulus_GPa": 67.2, "bulk_modulus_bounds_GPa": [67.2, 76.0], "shear_modulus_bounds_GPa": [15.3, 24.8], "universal_anisotropy_index": 3.2, "bulk_over_shear_modulus": 3.57, "young_moduli_along_x_y_z_GPa": [34.9, 98.9, 66.8], "linear_compressibilities_along_x_y_z_per_TPa": [10.3, 1.45, 3.09], "longitudinal_sound_speed_km_per_s": 4.09, "transverse_sound_speed_km_per_s": 1.85, "mean_sound_speed_km_per_s": 2.08, "debye_temperature_K": 254, "minimum_lattice_thermal_conductivity_W_per_m_K": 0.72}, "ground_state": {"method": "r²SCAN", "program": "dft", "energy_above_hull_meV_per_atom": 71, "magnetic_order": "none"}, "notes_on_the_results": {"notes": ["The crystal is so anisotropic that its polycrystal's shear modulus, and what follows from that, is only a rough guide."]}, "run_times": {"this_property": ["r²SCAN relaxation in a fixed cell for the elastic constants, 9 runs (12 atoms, 108 k-points): from 8 s to 17 s (both of those: 5 steps) on 16 vCPUs (AMD EPYC), summing to 1.8 min."]}}